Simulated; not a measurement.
{"formula": "LaCuI", "space_group": "P-3m1", "property": "optical response and colour of a metal", "method": {"name": "r²SCAN+rVV10", "program": "dft", "known_error": "In our tests on 21 metals, its reflectance near 633 nm missed the measured one by 4 percentage points in the median, but by 19 to 28 in copper, TiN and AuAl₂, and in an earlier test by 38 in VN."}, "notes": ["The spectrum is that of independent particles, without local fields or spin–orbit coupling. The free electrons' damping isn't calculated, but taken as 0.1 eV. The transitions between bands are smeared by 0.1 eV, and their lifetimes, which would smooth peaks and dips, are left out.", "A reflectance is a flat surface's at normal incidence, and the colour is that of its mirror reflection in daylight. They and ε are means over polarisations. The film is free-standing and has that mean ε, and the sunlight is AM1.5G. The sphere is far smaller than the wavelength, and a value for a range is a mean over photon energy. The dip is the lowest clear local minimum from 390 to 750 nm, and its place is only rough.", "The lowest plasmon is taken as the first energy at which ε₁ rises through zero with an ε₂ under 2, or under 5 if that zero is sharp. The strongest peak of energy loss can lie far higher. Over 8 eV ε₁ often grazes zero, so the plasmon can be many eV wide, and another zero could have counted. Its energy hasn't been tested against measurement.", "The remaining notes are on the crystal's structure and ground state.", "r²SCAN binds monovalent Cu in halides too weakly against divalent Cu and the metal, by 0.3 to 0.5 eV for each Cu atom in our tests against measurement. So it makes the real CuCl, CuBr and CuI unstable, and halides with less Cu too stable."], "structure": {"cell": {"a": 4.223, "c": 11.838}, "sites": [["La", "2c", 0, 0, 0.1682], ["Cu", "2d", "1/3", "2/3", 0.0022], ["I", "2d", "1/3", "2/3", 0.6438]], "relaxed_in": "r²SCAN+rVV10", "starting_structure": "a calculated one from the Alexandria database"}, "values": {"unscreened_plasma_energy_of_free_electrons_eV": 2.09, "least_unscreened_plasma_energy_over_polarisations_eV": 0.3, "polarisation_of_plasmon_and_onset": "across c", "lowest_plasmon_eV": 13.91, "interband_onset_eV": null, "reflectance_percent": {"450 nm": 25, "550 nm": 18, "633 nm": 23, "650 nm": 26}, "permittivity_at_633_nm": {"ε1": 1.1, "ε2": 3.5}, "dip_in_reflectance": {"wavelength_nm": 580, "reflectance_percent": 16}, "interband_ε2": {"0.5 eV": 12, "0.75 eV": 17, "1 eV": 18, "1.25 eV": 11, "1.5 eV": 10, "2 eV": 3.2, "3 eV": 3.9, "5 eV": 4.3}, "colour_CIELAB": {"L*": 51, "a*": 2, "b*": -10, "C*": 10}, "sunlight_absorbed_by_an_opaque_piece_percent": 63, "daylight_through_a_10_nm_film_percent": 69, "width_of_hyperbolic_range_eV": 0.17, "absorption_of_a_small_sphere_in_water_um2_per_um3": {"400 to 700 nm": 17, "700 to 1350 nm": 14}, "mean_interband_ε2_from_800_to_2500_nm": 14}, "ground_state": {"method": "r²SCAN+rVV10", "program": "dft", "energy_above_hull_meV_per_atom": 33, "magnetic_order": "none"}, "notes_on_the_results": {"notes": ["The free electrons' plasma energy is 2.09 eV (2.5 across c and 0.3 along c). The plasmon is given for light polarised across c, where the crystal conducts best. That polarisation's ε₁ first rises through zero at 0.72 eV, but with an ε₂ of 22 that is too damped to count as a plasmon. The lowest zero that is sharp, or has little loss, is the plasmon at 13.91 eV.", "Up to 8 eV, the mean ε₂ of the transitions between bands has local peaks of 23 at 0.9 eV, 5.6 at 2.6 eV, 6.7 at 3.9 eV and 6.0 at 6.1 eV. For light polarised across c, the ε₂ of the transitions between bands is already over 1 at 0.3 eV, the lowest energy that is looked at, so no onset is given. A clear window, in which it stays under 1 just above the plasmon, is looked for only where the plasmon lies under 5 eV.", "At 633 nm, by axis, ε is −0.01 + 3.8i across c and 3.3 + 2.7i along c. Depending on the polarisation, it reflects 27% across c and 15% along c, a contrast of 12 points.", "Between 0.5 and 5 eV, a small sphere of it in water absorbs with its most prominent peak at 1.76 eV, where its cross-section for each volume is 27 μm² per μm³ and ε is −1.9 + 5.7i for the polarisation that absorbs most. By 5 eV that cross-section has risen further, to 41. The sphere's plasmon needs ε₁ near −3.5 and a small ε₂.", "From 0.3 eV, the lowest energy that is looked at, to 0.47 eV the crystal is hyperbolic: ε₁ is negative for one polarisation and positive for another, and in both larger in size than ε₂. The loss matters least at 0.36 eV, where ε is −55 + 38i across c and 15 + 1.7i along c. Its upper end is set by the negative ε₁, and just beyond it ε is −22 + 23i across c.", "r²SCAN+rVV10 puts the filled d bands of Cu too high, so any transitions from them begin too low, in a true metal by some tenths of an eV. Local fields would change ε most for light polarised perpendicular to its layers. r²SCAN+rVV10 misplaces the f levels of La, so the transitions from or to them are unreliable."]}, "run_times": {"this_property": ["r²SCAN+rVV10 single point with independent-particle optics (6 atoms, 400 k-points, 122 bands, k·p interpolation between the k-points): 60 s on 4 vCPUs (Intel Xeon)."]}}